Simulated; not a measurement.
{"fragment": "HCOOH", "formula": "CH2O2", "covered_by": "acac*, 4 in the cell, or 2.5 a nm²", "abbreviations": {"acac": "acetylacetonate, C5H7O2"}, "face": "Ru(0001)", "about": "Part of a network of reactions for the thermal atomic layer deposition of Ru on itself. The slab was cut from the crystal at rev-vdW-DF2's lattice (a = 2.711, c = 4.276 Å), and is 6.4 Å thick, with its lowest 50% of atoms held. In rev-vdW-DF2's tests of this slab with Cl, CO and an adatom, a finer k-mesh than the energies' moved an energy of adsorption by up to 0.01 eV (0.5%), a wider cell (where the site was the same) by 0.01 eV (0.6%), and more held layers by 0.07 eV (3.3%), where the percentages are of those energies' mean size.", "method": "Plane-wave PAW DFT in our DFT code. rev-vdW-DF2 made the structures and vibrations, from starts that learned potentials proposed, and r²SCAN+rVV10, optB88-vdW and RPBE are single points on those structures. optB88-vdW is close kin to rev-vdW-DF2, so their agreement shows little. RPBE has no dispersion, so it binds large fragments too weakly, to the slab and to each other. A star marks what is adsorbed. Energies are electronic, with no zero-point energy unless they say so. PET-MAD ran with D3 dispersion. The slab is Ru100, with its lowest 50 atoms held, in a cell of 1.59 nm² by 25 Å, with a dipole correction. Its k-mesh is 2×2 shifted for structures and 3×3 shifted for energies, which are extrapolated from a Gaussian smearing of 0.2 eV. Each energy had a search for lower electronic states. rev-vdW-DF2's also tested for a magnet, and the other methods have spin only where it found one. In a bond or a structure the slab's atoms are marked (s) and the layer's (l), and z is from the slab's highest atom under the layer alone. Atoms count as bonded within 1.22 times the sum of their covalent radii plus 0.1 Å, and hollows of different stacking aren't told apart. Wavenumbers are with the slab held still, so by the reduced mass the stretch of a bond to one of its atoms is too low, by up to about half where that atom is much the lighter. The layer is held still too, so the stretch of a heavy atom's bond to one of its light atoms can be several times too low. The layer's copies are spectators, and whatever the equation names is added to them. Every structure has that same count, which stay whole on the slab but are arranged anew, and its energy is taken against the layer alone, as its own search arranged it, which needn't be the lowest way. What is added can squeeze the spectators into the rest of a small cell, which can cost more than on a wide face at this coverage. Only a metal atom that is added, bare or in a complex, may bond to spectators, and not if one of its ligands is their like. Any other bond to one counts as another species, and so as another step. Whether such a layer would form, or last at a process's temperature, isn't tested here.", "the_layer_alone_in_rev-vdW-DF2": {"copies_by_their_bonds": {"C to 1 Ru (×2); O to 1 Ru (×2)": 2, "C to 1 Ru (×3); O to 1 Ru; O to 2 Ru": 1, "C to 1 Ru; H to 1 Ru (×2); O to 1 Ru (×2)": 1}}, "known_errors": ["Against 9 binding energies of H, O and small molecules on Ru, Rh and Ir, derived from measurements, the mean absolute error was 0.33 eV (29% of the mean size) in rev-vdW-DF2, 0.49 (43%) in r²SCAN+rVV10, 0.33 (29%) in optB88-vdW and 0.29 (25%) in RPBE. In rev-vdW-DF2, all of them were too strong. RPBE's error is mostly that of NH₃ and two alkanes, which it binds too weakly or not at all. In rev-vdW-DF2, 7 differences between them of over 0.2 eV (0.61 on average) were 25% off, and 100% had the right sign. So rev-vdW-DF2 missed our pass mark (0.2 eV and 25%, with differences under 50% off and 85% right in sign). Trends between faces are barely tested. No measured case had a halogen, a precursor or a large ligand, or was on Mo or a compound.", "That check is of clean faces. Among spectators only two values were checked, water's binding among O on Ru and CO's barrier to burning among O on Rh (with 0.44 of a layer, against the measured 0.5), and the mean absolute error was 0.18 eV (20% of the mean size) in rev-vdW-DF2, 0.33 (37%) in r²SCAN+rVV10, 0.18 (21%) in optB88-vdW and 0.27 (30%) in RPBE. These are too few for a pass.", "A lower arrangement may exist. A fragment that is no step's reactant has seldom had such a start.", "Of 161 random states and tops on covered faces, a search twice as long from another seed found one lower by over 0.1 eV for 29 (18%), by 1.12 eV at most, and only a higher one for 25. It found one for 1 of the 2 that had none.", "In 14 random cases with no spin in the narrower cells, VASP's r²SCAN+rVV10 gave the saddles' heights over their two ends within 0.008 eV of this program's on average (1.0% of their mean size), and 0.04 eV at worst."], "search": "The learned potential PET-MAD relaxed 73 starts, and then 48 changes to the lowest. Some were set aside, as it broke up (5 starts); it bonded to a spectator (1 start). Another learned potential relaxed the lowest again. DFT relaxed 4 of the proposed structures.", "reaction": "HCOOH(g) → HCOOH*", "its_energy_eV": {"covered": {"rev-vdW-DF2": -0.69, "r²SCAN+rVV10": -0.87, "optB88-vdW": -0.75, "signs": "differ, but only by RPBE's"}, "clean": {"rev-vdW-DF2": -0.84, "r²SCAN+rVV10": -1.02, "optB88-vdW": -0.86, "RPBE": -0.19}}, "rise_from_the_clean_face_eV": {"rev-vdW-DF2": 0.15, "r²SCAN+rVV10": 0.15, "optB88-vdW": 0.11, "signs": "agree"}, "in_rev-vdW-DF2": {"bonded": "O to 1 Ru (×2); C to 1 Ru", "bonded_on_the_clean_face": "O to 1 Ru", "bonds_to_the_slab_Å": {"O1–Ru(s)": [2.03], "C2–Ru(s)": [2.19], "O4–Ru(s)": [2.2]}, "own_bonds_Å": {"O1–C2": 1.33, "C2–H3": 1.11, "C2–O4": 1.49, "O4–H5": 1.0}, "bader_charge_e": -0.6, "bader_charges_e": {"O1": -1.04, "C2": 0.83, "H3": 0.01, "O4": -1.02, "H5": 0.61}, "work_function_eV": {"the_layer_alone": 3.63, "with_it": 3.37}, "wavenumbers_cm-1": "164 237 241 315 393 511 562 695 924 1018 1108 1212 1272 2799 3112", "to_the_nearest_spectators_Å": ["H5–O(l) 1.68", "O1–H(l) 2.03", "O1–O(l) 2.70"], "structure_Å": "O1 0.00 0.00 1.84; C2 -0.99 0.89 1.84; H3 -0.93 1.61 2.68; O4 -2.27 0.14 2.00; H5 -2.96 0.84 2.17; Ru(s) 0.23 -0.37 -0.14; Ru(s) -1.12 1.89 -0.11; Ru(s) -2.51 -0.40 -0.13; O(l) -3.78 2.29 1.96; H(l) 0.13 -1.93 2.44; O(l) 2.02 1.79 1.96"}, "notes": ["Some of the clean face's values are from a cell of another width."], "run_times": ["a search for a fragment's layers with the learned potential PET-MAD (226 atoms): 8,138 s on 16 vCPUs (AMD EPYC).", "anneals by molecular dynamics, and relaxations with a learned potential, and not DFT (156 atoms): 108 s on one shared H100.", "relaxations with a learned potential, and not DFT, 2 runs (156 to 161 atoms): 3 to 5 s each on one shared H100.", "rev-vdW-DF2 relaxation of a slab in our DFT code, 8 runs (156 to 161 atoms): 301 to 1,219 s each on 16 vCPUs (AMD EPYC, Intel Xeon).", "a run of our DFT code that needed more memory (156 atoms): 382 s on 16 vCPUs (AMD EPYC).", "rev-vdW-DF2 single point on a slab in our DFT code, with a search for lower electronic states (156 atoms): 546 s on 32 vCPUs (AMD EPYC).", "a search for a fragment's poses with the learned potential PET-MAD (105 atoms): 618 s on 16 vCPUs (AMD EPYC).", "a search for a fragment's poses among spectators with the learned potential PET-MAD (161 atoms): 1,230 s on 16 vCPUs (AMD EPYC).", "rev-vdW-DF2 single point on a slab in our DFT code, with a search for lower electronic states, 4 runs (156 to 161 atoms): 96 to 1,867 s each on 16 vCPUs (AMD EPYC, Intel Xeon).", "r²SCAN+rVV10 single point on a slab in our DFT code, with a search for lower electronic states, 2 runs (156 to 161 atoms): 539 to 575 s each on 16 vCPUs (AMD EPYC).", "optB88-vdW single point on a slab in our DFT code, with a search for lower electronic states, 2 runs (156 to 161 atoms): 168 to 174 s each on 16 vCPUs (AMD EPYC).", "RPBE single point on a slab in our DFT code, with a search for lower electronic states, 2 runs (156 to 161 atoms): 143 to 235 s each on 16 vCPUs (AMD EPYC, Intel Xeon).", "rev-vdW-DF2 force constants of an adsorbate by finite differences in our DFT code (161 atoms): 1,462 s on 16 vCPUs (Intel Xeon)."]}